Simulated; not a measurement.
{"formula": "SrCuInSe3", "space_group": "P2_1/m", "property": "spin–orbit splittings at the band edges", "method": {"name": "r²SCAN with spin–orbit coupling", "program": "dft", "known_error": "In our tests on 11 semiconductors with no atom heavier than tellurium, r²SCAN's split-off energies were typically 5% under the measured ones (in Carrier and Wei, arXiv:cond-mat/0403409), while its gaps are usually too narrow, and its spin splittings have had only one test against measurement (Sakano et al., arXiv:1205.3005)."}, "notes": ["The bands, and so the gap, were made self-consistent with spin–orbit coupling, with no atom moved.", "The crystal has an inversion, which with time reversal keeps every level twofold, so no band's spins are split.", "The remaining notes are on the crystal's structure and ground state.", "r²SCAN+rVV10 puts Cu's and Ag's filled d levels too high, so such a compound's gap is typically 0.6 to 1.1 eV too narrow, and can close."], "structure": {"cell": {"a": 8.383, "b": 4.06, "c": 8.783, "beta": 103.79}, "sites": [["Sr", "2e", 0.1845, 0.25, 0.2462], ["Cu", "2e", 0.065, 0.25, 0.574], ["In", "2e", 0.6677, 0.25, 0.153], ["Se", "2e", 0.1084, 0.25, 0.8641], ["Se", "2e", 0.5625, 0.25, 0.8388], ["Se", "2e", 0.7683, 0.25, 0.4693]], "relaxed_in": "r²SCAN+rVV10", "starting_structure": "a calculated one from the Open Quantum Materials Database"}, "values": {"r²SCAN_gap_without_the_coupling_eV": 0.6, "r²SCAN_gap_with_the_coupling_eV": 0.6, "valence_top_at": "Γ", "conduction_bottom_at": "Γ", "valence_spin_splitting_meV": 0, "valence_spin_splitting_coefficient_α_eV_Å": 0, "conduction_spin_splitting_meV": 0, "conduction_spin_splitting_coefficient_α_eV_Å": 0}, "ground_state": {"method": "r²SCAN+rVV10", "program": "dft", "energy_above_hull_meV_per_atom": 44, "magnetic_order": "none"}, "notes_on_the_results": {"notes": ["Without the coupling, neither edge is a threefold level that lies clear of the other bands, so no split-off energy is given."]}, "run_times": {"this_property": ["r²SCAN single point, 2 runs (12 atoms): 9 s (36 k-points) and 22 s (144 k-points) on 4 vCPUs (AMD EPYC).", "r²SCAN single point with band energies (12 atoms, 80 k-points, bands at 154 k-points): 24 s on 16 vCPUs (AMD EPYC).", "r²SCAN single point with band energies (12 atoms, 80 k-points, bands at 22 k-points): 17 s on 4 vCPUs (AMD EPYC).", "r²SCAN+SOC single point with band energies (12 atoms, 48 k-points, with a search for the band edges over many further k-points): 22 s on 16 vCPUs (AMD EPYC).", "Together these used 15 vCPU-minutes."]}}